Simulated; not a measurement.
{"formula": "CoB", "space_group": "Pnma", "property": "vacancy", "of": {"defect": "B vacancy", "charge": 0}, "method": {"name": "r²SCAN supercell, relaxed in a fixed cell", "program": "dft", "known_error": "In 25 pure metals the vacancy's energy was 0.3 eV from the measured one on average and up to 1.1 eV off; no alloy or metallic compound was checked, and of magnetic compounds only two oxides, whose O vacancies were 0.3 and 0.9 eV too high."}, "notes": ["Those differ slightly, which adds to the error of any difference between the runs, and can by itself fail a check.", "It is in a supercell of 96 atoms that repeats every 9.3 Å.", "In the compound the chemical potential of B is at most its element's, and wherever it is lower, the vacancy costs less by as much."], "caution": "The crystal's structure or ground state is in some doubt; see the notes after the results.", "values": {"formation_energy_with_its_atom_put_in_its_element_eV": 1.65, "the_same_with_no_atom_moved_eV": 1.8, "element_as": "α-rhombohedral B (space group R-3m)", "change_of_net_moment_muB": 0.1}, "structure": {"cell": {"a": 5.114, "b": 3.044, "c": 3.881}, "sites": [["Co", "4c", 0.1771, 0.25, 0.1275], ["B", "4c", 0.0323, 0.25, 0.6251]], "relaxed_in": "r²SCAN", "starting_structure": "a measured one from the Crystallography Open Database"}, "ground_state": {"method": "r²SCAN", "program": "dft", "energy_above_hull_meV_per_atom": 0, "magnetic_order": "none"}, "notes_on_the_results": {"notes": ["Relaxing moves the nearest atoms: 2 B by 0.02 Å inwards on average; 7 Co by between 0.07 Å inwards and 0.05 Å outwards.", "Some of its spins oppose each other, with up to 0.7 μB on one atom.", "A learned potential (PET-OMat) gave DFT its first guess, and found no other low minimum by pushing the atoms around this vacancy.", "The remaining notes are on the crystal's structure and ground state.", "The ground state's bands, in r²SCAN, touch or overlap only slightly, and that functional can close a real gap."]}, "run_times": {"this_property": ["The learned potential PET-OMat, relaxations of a supercell with a vacancy (95 atoms, 1 defect position): 46 s on 16 vCPUs (AMD EPYC).", "r²SCAN relaxation in a fixed cell, 3 runs (3×3×3 k-mesh): from 71 s (95 atoms, 4 steps) to 10 min (95 atoms, spin-polarised, 8 steps) on 16 vCPUs (AMD EPYC), summing to 13 min.", "r²SCAN single point, with its SCF unconverged, 2 runs (95 atoms, 3×3×3 k-mesh, spin-polarised): 30 to 32 min each on 16 vCPUs (AMD EPYC).", "r²SCAN single point, 2 runs (95 atoms, 3×3×3 k-mesh, spin-polarised): 26 to 34 min each on 32 vCPUs (AMD EPYC).", "r²SCAN single point, 2 runs (8 atoms): 7 s (324 k-points) and 17 s (2,304 k-points) on 4 vCPUs (AMD EPYC).", "r²SCAN single point (95 atoms, 3×3×3 k-mesh, spin-polarised): 4.1 min on 16 vCPUs (AMD EPYC).", "r²SCAN single point (95 atoms, 192 k-points, spin-polarised): 8.2 min on 32 vCPUs (AMD EPYC).", "Together these used 58 vCPU-hours.", "Its runs, timed or not, include those on the perfect crystal, but not any shared ones behind its element's energy."]}}